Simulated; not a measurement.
{"molecule": "AlF3", "what": "The cross section and rate for the ionisation of aluminium trifluoride by electrons, with its polarisability, in the gas", "formula": "AlF3", "about": "Each species is calculated as one molecule in vacuum, in its lowest form found. Molecules are chosen to fill series, and some have never been made.", "series": ["The ions of MF3, in the gas", "The ions of AlF2X, in the gas", "The ions of AlX3, in the gas", "The ions of AlH₃₋ₙFₙ, in the gas", "The ions of AlMe₃₋ₙFₙ, in the gas", "The ions of AlFₙ, in the gas", "The ions of AlF₃₋ₙClₙ, in the gas", "The ions of AlF₃₋ₙBrₙ, in the gas", "The ions of AlF₃₋ₙIₙ, in the gas", "The ions of AlF₃₋ₙ(NH2)ₙ, in the gas", "The ions of AlF₃₋ₙ(OH)ₙ, in the gas"], "method": {"structure": "The lowest form found of the neutral, a singlet, from starts that the learned potential OrbMol-v2 proposed. It was relaxed in ωB97X-D3(BJ), in PySCF.", "cross_section": "The binary-encounter-Bethe (BEB) model of Kim and Rudd (Phys. Rev. A 50, 3954), a formula with no fitted constant, on the binding and kinetic energies of Hartree–Fock orbitals from PySCF 2.15.1. Those are in def2-TZVP. The level with the largest share (100%) of the orbital that ωB97X-D3(BJ)'s ion lacks is moved to ωB97M-V's vertical ionisation energy, as is any that lies above that, and the others keep Hartree–Fock's energies, which are often too deep. The rates depend strongly on those levels, so they're rougher than the peak. It's the total over all the ions that a collision gives, but leaves out excitation followed by autoionisation. Orbitals of like energies are listed together. Atoms beyond Ne have that basis uncontracted, and SBKJC core potentials, after Huo and Kim (Chem. Phys. Lett. 319, 576). Ionisation from those cores is left out.", "on_G₀W₀'s_levels": "The same sum, on ωB97X-D3(BJ)'s orbitals in that basis, with their binding energies from PySCF's G₀W₀ (density-fitted, by analytic continuation), and with no level moved. Each estimates a band of the photoelectron spectrum, without spin–orbit coupling, though beyond about 20 eV a real band often breaks up into satellites. Levels that DFT puts deeper than 40 eV only keep DFT's energies, and are marked so. A level's make-up is Löwdin's, in the free atoms' orbitals.", "dipole_and_polarisability": "ωB97M-V without its VV10 term, in PySCF, with all electrons in x2c-TZVPPall and diffuse functions. The polarisability is the electronic part alone, from the dipole in small static fields."}, "checks_against_measurements": ["On 13 measured peak cross sections of main-group molecules (etchants, CO2 and halides of Si, Ga, Ge and Sn), BEB on Hartree–Fock's levels is off by a mean of 1.54 Å² (20.6%), and it misses the limits that were set beforehand (20% in values, 50% in their differences, and 85% of those with the right sign). Its mean signed error is -9.8%, and its largest is 3.71 Å². Its differences between related molecules are 38% off, and 10 of the 11 that are clearly not zero have the right sign. On those 13, BEB on G₀W₀'s levels is off by 22.7%, and misses the limits too. On 7 more (alcohols, oxides of nitrogen and C2H2), which are too few to judge, the two are off by 12.5% and 20.6%, or 16.1% and 19.5% with a rough value for SiMe4.", "The rates, and the cross sections away from the peak, aren't checked.", "On 240 measured photoelectron bands up to 20 eV, of 50 small closed-shell molecules with no metal (matched in order), G₀W₀ is off by a mean of 0.24 eV (1.6%) and at most 1.0 eV, which passes the limit of 3% that was set beforehand. On 58 measured first bands of closed shells, many with heavy atoms, G₀W₀ is off by a mean of 0.15 eV (1.3%) and at most 0.5 eV, which passes the limit of 3% that was set beforehand. Radicals' aren't checked.", "On 16 measured polarisabilities (of hydrides, halides, three metallocenes and OsO4), ωB97M-V is off by a mean of 0.31 Å³ (3.6%), which passes the limit of 6% that was set beforehand, as do its trends. It had no case like this one, so this counts as unchecked."], "doubts": ["Some of these results are doubtful; see the notes after them."], "vertical_ionisation_energy_eV": {"ωB97M-V": 14.85, "PBE0-D3(BJ)": 14.37, "r²SCAN-D4": 13.86, "B2GP-PLYP-D3(BJ)": 15.02, "CCSD(T)": 15.48}, "Hartree–Fock_orbitals_[binding_eV,kinetic_eV,electrons]": [[17.2, 86.0, 2, "moved to the ionisation energy"], [17.8, 81.7, 8], [18.1, 76.4, 2], [18.8, 79.3, 4], [20.0, 73.4, 2], [42.8, 104.0, 6], [715.3, 1013.4, 6]], "BEB_cross_section_Å²": {"15 eV": 0.00395, "20 eV": 0.383, "30 eV": 1.95, "50 eV": 3.68, "70 eV": 4.47, "100 eV": 4.87, "200 eV": 4.54, "500 eV": 3.03, "1000 eV": 1.94}, "its_peak": {"eV": 117, "Å²": 4.9}, "BEB_rate_coefficient_for_Maxwellian_electrons_m³_per_s": {"kT = 2 eV": {"value": 6.2e-18, "with_the_methods'_highest_and_lowest_ionisation_energies": [5.3e-18, 8.6e-18]}, "kT = 3 eV": {"value": 1.4e-16, "with_the_methods'_highest_and_lowest_ionisation_energies": [1.3e-16, 1.6e-16]}, "kT = 5 eV": {"value": 1.9e-15, "with_the_methods'_highest_and_lowest_ionisation_energies": [1.9e-15, 2.1e-15]}, "kT = 10 eV": {"value": 1.8e-14, "with_the_methods'_highest_and_lowest_ionisation_energies": [1.8e-14, 1.9e-14]}}, "on_G₀W₀'s_levels": {"G₀W₀_levels_[binding_eV,kinetic_eV,electrons,make-up]": [[15.4, 87.9, 2, "100% F 2p"], [16.0, 82.5, 8, "98% F 2p"], [16.5, 75.2, 2, "89% F 2p"], [17.1, 80.3, 4, "95% F 2p"], [18.3, 73.1, 2, "86% F 2p"], [37.2, 104.7, 6, "89% F 2s"], [673.6, 1012.9, 6, "100% F 1s", "DFT's"]], "BEB_cross_section_Å²": {"20 eV": 0.732, "30 eV": 2.5, "50 eV": 4.41, "70 eV": 5.22, "100 eV": 5.6, "200 eV": 5.13, "500 eV": 3.39, "1000 eV": 2.15}, "its_peak": {"eV": 112, "Å²": 5.62}, "BEB_rate_coefficient_for_Maxwellian_electrons_m³_per_s": {"kT = 2 eV": 1.1e-17, "kT = 3 eV": 2.2e-16, "kT = 5 eV": 2.8e-15, "kT = 10 eV": 2.3e-14}, "agreement": "Its first level, at 15.43 eV, is 4% above ωB97M-V's vertical ionisation energy. Its peak is 14% above that on Hartree–Fock's levels, and its rate at kT = 3 eV is 62% above theirs."}, "in_ωB97M-V": {"dipole_moment_D": 0.01, "mean_polarisability_Å³": 3.11}, "atoms_in_ωB97X-D3(BJ)_Å": "Al 0.000 0.000 0.000; F 0.324 0.976 -1.272; F 1.160 -0.310 1.111; F -1.483 -0.671 0.161", "notes_on_the_results": {"doubts": ["ωB97M-V's vertical ionisation energy is 0.60 eV (4%) below the measured value that our check had for this molecule. CCSD(T) is within 0.03 eV of it.", "ωB97M-V is 0.63 eV from CCSD(T) for the vertical ionisation energy, so the main value is unsure."]}, "run_times": ["ωB97X-D3(BJ) relaxations of a neutral species, with its vibrations, and its single points in four functionals and with spin–orbit coupling, and its ions at that structure, its Hartree–Fock orbitals and its dipole in small fields, in PySCF (4 atoms): 104 s on 4 vCPUs (AMD EPYC).", "ωB97X-D3(BJ) single points of a neutral and its cation, with the neutral's Hartree–Fock orbitals and G0W0 levels, in PySCF (4 atoms): 23 s on 4 vCPUs (Intel Xeon)."]}